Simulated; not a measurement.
{"formula": "Rb2UI4F2", "space_group": "C2/m", "property": "band gap", "method": {"name": "HSE06, without phonons or spin–orbit coupling", "program": "dft", "known_error": "We have no test on such magnets, and in our tests on four magnetic dioxides of actinides HSE06 missed the measured gap by 0.3 eV on average."}, "notes": ["The least direct gap is taken within one spin.", "Spin–orbit coupling, which is left out, splits a partly filled f shell, and may change this gap markedly.", "Coordinates of k are in the reciprocal axes of the conventional cell.", "The remaining notes are on the crystal's structure and ground state.", "The ground state's moments on uranium are the spins alone, without the orbital moments that spin–orbit coupling brings. The real moments on uranium, and their order, may be quite different, or they may vanish.", "r²SCAN+U can choose the wrong magnetic order, or give one to a crystal that really has none."], "caution": "The crystal's structure or ground state is in some doubt; see the notes after the results.", "values": {"band_gap_eV": 3.32, "gap_type": "indirect", "valence_top_at": "zone-boundary point k = (0, 0, 0.5)", "conduction_bottom_at": "zone-boundary point k = (0.5, 0.5, 0)", "least_direct_gap_eV": 3.36, "least_direct_gap_at": "zone-boundary point k = (0, 0, 0.5)", "band_gap_with_spin_orbit_eV": null, "sizes_of_the_largest_moments_within_atomic_spheres_μB": {"U": 1.57}}, "structure": {"cell": {"a": 12.941, "b": 8.693, "c": 6.319, "beta": 90.11}, "sites": [["Rb", "4i", 0.3536, 0, 0.744], ["U", "2a", 0, 0, 0], ["I", "8j", 0.1178, 0.2565, 0.7574], ["F", "4i", 0.1176, 0, 0.2147]], "relaxed_in": "r²SCAN+U (U = 1 eV on uranium)", "starting_structure": "a calculated one from the Alexandria database"}, "ground_state": {"method": "r²SCAN+U", "program": "dft", "energy_above_hull_meV_per_atom": 52, "band_gap_eV": 2.09, "band_gap_with_spin_orbit_eV": 1.93, "magnetic_order": "ferromagnetic", "kind_of_order_is_decided_in_this_method": false}, "notes_on_the_results": {"notes": ["Both edges belong to the majority spin.", "HSE06 with spin–orbit coupling isn't set up here for magnets. The change that the coupling makes in r²SCAN+U would leave a gap of 3.15 eV, but what it does to this partly filled shell there needn't hold in HSE06.", "The remaining notes are on the crystal's structure and ground state.", "The magnetic order is undecided, since the lowest states are too close to rank with confidence.", "The gap depends on the order: in r²SCAN+U and on the same k-points, another state, with opposed spins and no net moment, has a gap that is 0.09 eV wider."]}, "run_times": {"this_property": ["HSE06 single point with band energies (9 atoms, 36 k-points, bands at 3 k-points, spin-polarised): 5.9 min on 16 vCPUs (Intel Xeon).", "HSE06 single point with band energies (9 atoms, 36 k-points, bands at 3 k-points, spin-polarised): 5.6 min on 32 vCPUs (Intel Xeon).", "PBEsol+U single point, 2 runs (9 atoms, 9 k-points, spin-polarised): 11 to 35 s each on 4 vCPUs (Intel Xeon).", "PBEsol+U search for the lowest filling of the orbitals (9 atoms, 9 k-points, spin-polarised, light settings): 46 s on 4 vCPUs (Intel Xeon).", "Together these used 4.6 vCPU-hours."]}}